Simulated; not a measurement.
{"material": "amorphous Hf₈₄La₁₆ oxynitride with 49% N", "family": "amorphous high-κ oxides", "design": {"base": "Hf", "second": "La", "second_percent": 16, "third": null, "third_percent": 0, "fourth": null, "fourth_percent": 0, "nitrogen": 49}, "nominal_atomic_percent": {"Hf": 33.04, "La": 6.29, "N": 29.73, "O": 30.94}, "method": "One cell of this glass, which learned potentials quenched from the melt and DFT then relaxed. One cell's values scatter about the glass's. Springs kept the hot anions from pairing. So fast a quench leaves more disorder than a real glass has, and the composition may really crystallise or unmix. VASP then calculated the cells in r²SCAN+rVV10 at one k-point, without spin. A cell counts as relaxed if no force is over 0.15 eV/Å. A learned potential proposes how the ions follow a strain or a field, and directions in which it slides are pinned. That can leave one cell's modulus a fifth too high. The moduli are Voigt's averages, an upper bound. Neighbours are counted within 1.32 times the cation's usual distance to its three nearest anions, and their means are over the cations. The mean bond length averages each kind of bond's median. The formation energy is from the elements' crystals and molecules, whose runs had their own cutoff and k-meshes, with no correction. The electrons' responses are plain r²SCAN's. The spectrum is of independent electrons on a finer mesh, with the empty bands raised by HSE06's shift. Tauc's line is fitted where α is 30,000 to 200,000 per cm, and no gap is given where it ends well below the cells' lowest transitions. The index is at 633 nm, from ε∞ in a finite field, with that spectrum's dispersion.", "check_against_measurements": {"summary": "Against measurements on dense films and bulk glasses of oxides and oxynitrides, this method's mean error, and its root-mean-square error in a change, were: density 1% low and 5% (45 cases); Young's modulus 18% low and 21% (29 cases); index 1% high and 3% (34 cases); dielectric constant κ 3% low and 37% (76 cases); Tauc gap 13% low and 23% (31 cases, and 1 with no value). Over amorphous materials of all sorts, they were 1% high and 2% for 50 bond lengths, and 1% high and 13% for 53 coordination numbers. No formation energy or thermal conductivity was compared.", "properties": {"density": {"bar": "met", "least_change_taken_as_resolved": "12%"}, "Young's modulus": {"bar": "missed, with an error in a change of 21% (23% among films), against a bar of 11% and 64% for predicting no change", "least_change_taken_as_resolved": "26%"}, "refractive index": {"bar": "missed, with an error in a change of 4.1% among films, against a bar of 3.5% and 19% for predicting no change", "least_change_taken_as_resolved": "7%"}, "dielectric constant κ": {"bar": "missed, with an error in a change of 37% (45% among films), against a bar of 15% and 90% for predicting no change", "least_change_taken_as_resolved": "57%"}, "Tauc gap": {"bar": "missed, with an error in a change of 23%, against a bar of 9% and 39% for predicting no change", "least_change_taken_as_resolved": "26%"}, "mean bond length": {"bar": "missed, with an error in a change of 2.7% among films, against a bar of 2% and 22% for predicting no change", "least_change_taken_as_resolved": "4%"}, "mean coordination number": {"bar": "missed, with an error in a change of 13% (15% among films), against a bar of 10% and 69% for predicting no change", "least_change_taken_as_resolved": "17%"}}}, "atoms_in_the_cell": {"Hf": 34, "La": 7, "N": 31, "O": 32}, "density_g_per_cm3": 9.138, "youngs_modulus_gpa": 119.987, "mean_coordination": 5.854, "mean_bond_length_angstrom": 2.209, "formation_energy_ev_per_atom": -2.701, "bulk_modulus_gpa": 122.043, "shear_modulus_gpa": 44.9, "failures": [], "structure_from_the_learned_potential": {"cubic_cell_side_angstrom": 11.32, "positions_angstrom": {"Hf": [[3.626, 6.702, 7.621], [9.936, 10.876, 6.149], [1.082, 5.757, 4.684], [9.78, 9.571, 9.072], [3.903, 4.393, 4.996], [9.139, 1.3, 8.659], [7.551, 2.762, 2.663], [6.12, 8.933, 2.11], [2.589, 6.466, 1.924], [1.713, 7.675, 9.847], [8.33, 8.059, 5.138], [10.828, 2.433, 5.137], [10.931, 8.236, 3.183], [1.63, 4.156, 7.835], [4.101, 10.525, 10.581], [5.957, 5.268, 2.037], [6.239, 2.778, 11.066], [7.512, 1.833, 5.656], [3.152, 4.356, 10.786], [2.364, 1.231, 5.369], [0.438, 9.775, 0.553], [11.193, 4.169, 10.402], [9.199, 5.151, 3.784], [9.989, 1.232, 0.295], [4.558, 7.393, 10.99], [7.089, 11.306, 10.916], [8.617, 11.18, 2.769], [1.967, 1.282, 10.769], [3.133, 9.546, 2.159], [0.506, 0.105, 3.304], [1.127, 3.582, 2.322], [6.062, 4.996, 9.027], [5.132, 7.42, 4.737], [6.961, 4.965, 5.978]], "La": [[4.141, 1.445, 2.229], [5.158, 1.413, 8.211], [8.72, 6.92, 0.462], [1.913, 9.307, 6.217], [9.654, 6.337, 8.039], [5.237, 10.732, 5.003], [6.581, 8.686, 8.041]], "N": [[10.48, 11.155, 1.694], [9.355, 1.626, 6.511], [11.174, 4.646, 8.26], [0.042, 8.764, 10.027], [2.439, 5.35, 6.244], [5.762, 3.219, 1.853], [2.273, 7.985, 0.565], [7.231, 1.711, 9.541], [8.974, 8.988, 6.884], [8.048, 4.823, 2.138], [4.792, 9.172, 0.594], [9.016, 11.095, 10.204], [1.316, 1.976, 3.522], [7.098, 0.955, 3.822], [2.598, 5.711, 9.312], [8.119, 1.464, 1.155], [2.559, 11.019, 0.704], [5.564, 5.383, 4.163], [3.902, 7.757, 3.052], [4.761, 3.474, 9.749], [5.359, 6.884, 9.125], [2.542, 4.809, 3.452], [4.157, 5.63, 0.785], [10.501, 11.094, 7.989], [5.236, 0.907, 0.092], [6.59, 8.779, 4.162], [4.144, 8.276, 6.306], [0.495, 0.037, 5.404], [11.062, 4.264, 4.059], [8.122, 3.606, 4.656], [1.102, 9.514, 2.686]], "O": [[9.988, 5.682, 10.426], [5.89, 10.437, 9.45], [0.37, 7.632, 5.115], [3.972, 2.412, 4.855], [2.605, 2.7, 0.888], [9.504, 9.722, 4.116], [10.372, 8.389, 1.251], [6.623, 0.241, 6.685], [1.763, 7.745, 7.777], [3.118, 0.573, 9.356], [1.345, 4.971, 0.561], [10.101, 2.521, 9.863], [8.363, 8.018, 9.516], [0.681, 6.566, 2.784], [1.227, 2.654, 6.391], [6.285, 3.061, 6.638], [0.314, 0.286, 10.697], [2.834, 11.091, 3.898], [9.114, 7.182, 3.373], [6.397, 7.134, 1.11], [3.453, 8.72, 9.59], [6.751, 7.105, 6.155], [4.975, 5.214, 6.889], [3.478, 0.096, 6.56], [6.936, 4.747, 10.787], [7.617, 10.007, 1.36], [9.929, 1.181, 3.837], [1.674, 3.116, 9.702], [8.887, 6.031, 5.637], [4.949, 10.529, 2.707], [7.712, 5.059, 7.891], [11.056, 2.919, 0.898]]}}, "structure_relaxed_by_dft": {"cubic_cell_side_angstrom": 11.322, "positions_angstrom": {"Hf": [[3.627, 6.722, 7.632], [9.934, 10.874, 6.151], [1.082, 5.741, 4.7], [9.782, 9.591, 9.093], [3.928, 4.391, 5.015], [9.143, 1.313, 8.667], [7.547, 2.747, 2.659], [6.11, 8.925, 2.118], [2.586, 6.472, 1.925], [1.702, 7.645, 9.847], [8.344, 8.069, 5.124], [10.803, 2.432, 5.132], [10.938, 8.225, 3.185], [1.633, 4.147, 7.848], [4.087, 10.515, 10.562], [5.946, 5.266, 2.033], [6.238, 2.779, 11.056], [7.501, 1.854, 5.668], [3.161, 4.343, 10.795], [2.346, 1.237, 5.375], [0.436, 9.771, 0.546], [11.192, 4.173, 10.422], [9.212, 5.152, 3.77], [9.998, 1.239, 0.306], [4.558, 7.39, 10.985], [7.084, 11.286, 10.94], [8.624, 11.161, 2.767], [1.96, 1.286, 10.774], [3.133, 9.566, 2.173], [0.512, 0.099, 3.306], [1.123, 3.589, 2.329], [6.051, 4.986, 9.002], [5.142, 7.412, 4.75], [6.987, 4.974, 5.974]], "La": [[4.153, 1.447, 2.225], [5.151, 1.395, 8.224], [8.724, 6.943, 0.46], [1.921, 9.31, 6.209], [9.627, 6.368, 8.055], [5.228, 10.75, 5.003], [6.583, 8.69, 8.021]], "N": [[10.479, 11.147, 1.695], [9.34, 1.583, 6.513], [11.194, 4.703, 8.275], [0.051, 8.778, 10.025], [2.451, 5.344, 6.261], [5.764, 3.218, 1.839], [2.271, 7.994, 0.556], [7.242, 1.711, 9.55], [8.946, 8.985, 6.89], [8.043, 4.801, 2.138], [4.803, 9.177, 0.583], [9.013, 11.126, 10.207], [1.31, 1.981, 3.535], [7.116, 0.955, 3.836], [2.613, 5.707, 9.318], [8.115, 1.432, 1.166], [2.569, 11.042, 0.713], [5.611, 5.366, 4.171], [3.943, 7.757, 3.039], [4.747, 3.455, 9.727], [5.36, 6.874, 9.118], [2.564, 4.822, 3.471], [4.15, 5.627, 0.777], [10.531, 11.084, 7.989], [5.232, 0.906, 0.066], [6.581, 8.802, 4.175], [4.165, 8.298, 6.316], [0.497, 0.025, 5.407], [11.076, 4.25, 4.054], [8.169, 3.607, 4.683], [1.109, 9.498, 2.69]], "O": [[9.984, 5.688, 10.437], [5.89, 10.435, 9.447], [0.361, 7.621, 5.115], [3.968, 2.41, 4.87], [2.61, 2.713, 0.887], [9.522, 9.713, 4.12], [10.376, 8.39, 1.254], [6.604, 0.255, 6.687], [1.762, 7.751, 7.779], [3.106, 0.573, 9.362], [1.343, 4.975, 0.557], [10.105, 2.528, 9.872], [8.364, 8.039, 9.537], [0.674, 6.542, 2.786], [1.201, 2.661, 6.394], [6.269, 3.1, 6.656], [0.313, 0.276, 10.71], [2.834, 11.093, 3.889], [9.104, 7.183, 3.343], [6.394, 7.131, 1.112], [3.459, 8.689, 9.579], [6.77, 7.111, 6.132], [4.985, 5.272, 6.852], [3.469, 0.099, 6.553], [6.9, 4.765, 10.777], [7.621, 9.988, 1.361], [9.936, 1.164, 3.836], [1.659, 3.126, 9.705], [8.898, 6.043, 5.625], [4.955, 10.537, 2.695], [7.72, 5.081, 7.894], [11.057, 2.925, 0.908]]}}, "run_times": ["melt and quench on the learned potential PET-MAD-S 1.6 (with VASP's single points, to correct its pressure), 6 runs (99 to 104 atoms): 9,704 to 12,654 s each on 4 vCPUs (AMD EPYC).", "r²SCAN+rVV10 relaxation in VASP, 6 runs (99 to 104 atoms): 1,315 to 2,783 s each on 16 vCPUs (AMD EPYC).", "r²SCAN response to a field in VASP, 4 runs (99 to 104 atoms): 1,594 to 4,060 s each on 16 vCPUs (AMD EPYC, Intel Xeon).", "r²SCAN+rVV10 force constants in VASP, 4 runs (99 to 104 atoms): 678 to 1,474 s each on 16 vCPUs (AMD EPYC, Intel Xeon).", "r²SCAN+rVV10 elastic constants in VASP, 6 runs (99 to 104 atoms): 1,087 to 4,432 s each on 16 vCPUs (AMD EPYC, Intel Xeon).", "HSE06 levels in VASP, 4 runs (99 to 104 atoms): 518 to 917 s each on 16 vCPUs (AMD EPYC).", "r²SCAN optical spectrum in VASP, 4 runs (99 to 104 atoms): 1,206 to 1,908 s each on 16 vCPUs (AMD EPYC)."]}